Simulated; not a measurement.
{"material": "Ag(001) on SiC(10−10) (4H structure)", "family": "metal films on covalent crystals", "design": {"metal": "Ag(001)", "substrate": "4H-SiC(10-10)"}, "interface": "Ag(001) on SiC(10−10) (4H structure)", "metal_structure": "fcc", "model": "A clean film on a clean face, at 0 K. It is strained to a common cell with at least six of its atoms to a layer, and never to a smaller one or a multiple of that, even where the two lattices match, so it usually meets the face at many different sites. The work of adhesion is the work to part them, or twice the metal's surface energy if that is less. The contact angle follows from it by the Young–Dupré equation.", "method": "r²SCAN+rVV10 with PAW at 450 eV, in the DFT code. The learned potential PET-MAD searched for the face's reconstruction and the film's placing, and DFT relaxed the lowest that it found, with the ceramic's lower half held and the film's outer layers rigid. There is no dipole correction. Each material's crystal and surface energy, and an insulator's band edges, were calculated once beforehand, and aren't among this design's timed runs.", "check_against_measurements": {"summary": "This method failed its check. The work of adhesion was compared with published wetting, mostly read at second hand. Nearly all is of liquid drops, whose works were divided by 0.78, the median ratio of the liquids' measured tensions to the calculated surface energies. On 27 pairs, changes were 0.65 J/m² off, where 0.45 was allowed and predicting none gives 0.61, and the values were 0.7 J/m² too high on average, perhaps because the measured faces were oxidised. Changes of metal on one crystal were 0.44 off, against 0.70, and changes of crystal 0.92, against 0.36. The angle was not scored, and the height and the barrier are unchecked. Only six of the listed crystals were compared, and no film of Sb, Bi or a compound.", "properties": {}}, "work_of_adhesion_J_per_m2": 2.09, "work_to_part_J_per_m2": 2.09, "work_to_part_before_sides_relax_J_per_m2": 2.59, "work_to_part_by_PET_MAD_J_per_m2": 1.84, "given_back_as_sides_relax_J_per_m2": {"film": 0.21, "ceramic": 0.29}, "contact_angle_degrees": 52, "metal_surface_energy_J_per_m2": 1.29, "ceramic_surface_energy_mean_of_both_faces_J_per_m2": 3.38, "first_layer_above_highest_ceramic_atom_angstrom": 1.8, "first_layer_to_nearest_ceramic_atom": {"Ag–Si": {"least_angstrom": 2.4, "mean_angstrom": 2.72, "film_atoms": 11, "film_atoms_near_the_least": 7, "near_means_within_angstrom": 0.35}, "Ag–C": {"least_angstrom": 2.19, "mean_angstrom": 2.65, "film_atoms": 11, "film_atoms_near_the_least": 6, "near_means_within_angstrom": 0.35}}, "in_the_top_angstrom_of_a_cell_of_the_bare_face": "3 C and 3 Si", "area_angstrom2": 92.9, "film_principal_strains": [0.0242, -0.0075], "angle_as_laid_between_film_shortest_in_plane_bond_and_face_shortest_repeat_degrees": 18.1, "k_mesh": [3, 3, 1], "electron_barrier_with_HSE06_edges_eV": 1.81, "ceramic_HSE06_gap_on_its_mesh_eV": 3.14, "barrier_range_over_the_middle_atoms_eV": 0.75, "barrier_definition": "The bulk's HSE06 conduction edge, lined up on the electrostatic potential at the slab's middle atoms, less the slab's r²SCAN+rVV10 Fermi level. The range is the span of those atoms' line-ups. That span is between single sites of a thin, relaxed slab, and isn't the mean's error. In 173 test designs the innermost atoms alone moved the mean by at most about 0.25 eV.", "bulk_HSE06_and_r2SCAN_edges_seconds_on_16_CPUs": 20, "crystals": ["SiC is indexed in P63mc, with a = 3.075 Å, c = 10.067 Å, as DFT relaxed it. It started from the Materials Project's entry mp-11714, which PET-MAD relaxed first."], "structure_relaxed_by_PET_MAD": {"cell_angstrom": [[-9.224, 0.0, 0.0], [-3.075, -10.067, 0.0], [0.0, 0.0, 28.65]], "elements": ["Si", "Si", "Si", "C", "C", "C", "Si", "Si", "Si", "Si", "Si", "Si", "C", "C", "C", "C", "C", "C", "Si", "Si", "Si", "C", "C", "C", "Si", "Si", "Si", "C", "C", "C", "Si", "Si", "Si", "Si", "Si", "Si", "C", "C", "C", "C", "C", "C", "Si", "Si", "Si", "C", "C", "C", "Si", "Si", "Si", "C", "C", "C", "Si", "Si", "Si", "Si", "Si", "Si", "C", "C", "C", "C", "C", "C", "Si", "Si", "Si", "C", "C", "C", "Si", "Si", "Si", "C", "C", "C", "Si", "Si", "Si", "Si", "Si", "Si", "C", "C", "C", "C", "C", "C", "Si", "Si", "Si", "C", "C", "C", "Ag", "Ag", "Ag", "Ag", "Ag", "Ag", "Ag", "Ag", "Ag", "Ag", "Ag", "Ag", "Ag", "Ag", "Ag", "Ag", "Ag", "Ag", "Ag", "Ag", "Ag", "Ag", "Ag", "Ag", "Ag", "Ag", "Ag", "Ag", "Ag", "Ag", "Ag", "Ag", "Ag", "Ag", "Ag", "Ag", "Ag", "Ag", "Ag", "Ag", "Ag", "Ag", "Ag", "Ag"], "positions_angstrom": [[-7.687, -2.406, 5.551], [-4.612, -2.406, 5.551], [-1.537, -2.406, 5.551], [-7.687, -0.69, 5.5], [-4.612, -0.69, 5.5], [-1.537, -0.69, 5.5], [-9.224, -9.983, 6.136], [-6.15, -9.983, 6.136], [-3.075, -9.983, 6.136], [-9.224, -5.103, 6.415], [-6.149, -5.103, 6.415], [-3.074, -5.103, 6.415], [-9.224, -8.151, 6.32], [-6.149, -8.151, 6.32], [-3.074, -8.151, 6.32], [-9.224, -3.27, 6.117], [-6.149, -3.27, 6.117], [-3.075, -3.27, 6.117], [-7.686, -7.599, 7.105], [-4.612, -7.599, 7.105], [-10.761, -7.599, 7.105], [-7.687, -5.694, 7.177], [-4.612, -5.694, 7.177], [-10.761, -5.694, 7.177], [-9.224, -2.474, 8.034], [-6.149, -2.474, 8.034], [-3.075, -2.474, 8.034], [-9.224, -0.607, 8.021], [-6.149, -0.607, 8.021], [-3.075, -0.607, 8.021], [-7.687, -10.054, 8.9], [-4.612, -10.054, 8.9], [-10.762, -10.054, 8.9], [-7.687, -5.024, 8.969], [-4.612, -5.024, 8.969], [-1.537, -5.024, 8.969], [-7.687, -8.172, 8.959], [-4.612, -8.172, 8.959], [-10.762, -8.172, 8.959], [-7.687, -3.144, 8.884], [-4.612, -3.144, 8.884], [-1.537, -3.144, 8.884], [-9.224, -7.549, 9.816], [-6.149, -7.549, 9.816], [-3.075, -7.549, 9.816], [-9.224, -5.656, 9.816], [-6.149, -5.656, 9.816], [-3.075, -5.656, 9.816], [-7.682, -2.496, 10.726], [-4.608, -2.497, 10.724], [-1.535, -2.497, 10.724], [-7.688, -0.614, 10.706], [-4.613, -0.614, 10.704], [-1.539, -0.614, 10.706], [-9.225, -10.066, 11.595], [-6.152, -10.069, 11.599], [-3.078, -10.067, 11.597], [-9.225, -5.011, 11.612], [-6.15, -5.009, 11.61], [-3.078, -5.013, 11.611], [-9.223, -8.174, 11.596], [-6.15, -8.177, 11.592], [-3.07, -8.177, 11.595], [-9.219, -3.13, 11.598], [-6.142, -3.129, 11.602], [-3.07, -3.131, 11.595], [-7.686, -7.517, 12.44], [-4.611, -7.523, 12.43], [-10.76, -7.521, 12.446], [-7.684, -5.631, 12.478], [-4.62, -5.648, 12.467], [-10.765, -5.641, 12.467], [-6.131, -2.529, 13.467], [-3.069, -2.534, 13.457], [-9.223, -2.526, 13.454], [-6.152, -0.63, 13.389], [-3.086, -0.635, 13.398], [-9.239, -0.627, 13.397], [-4.622, -0.016, 14.276], [-1.555, -0.016, 14.275], [-7.696, -0.036, 14.266], [-7.696, -4.976, 14.31], [-4.62, -5.001, 14.295], [-1.544, -4.977, 14.293], [-7.684, -8.205, 14.213], [-4.61, -8.203, 14.209], [-10.752, -8.219, 14.242], [-7.675, -3.116, 14.295], [-4.596, -3.164, 14.271], [-1.528, -3.135, 14.277], [-9.214, -7.479, 14.983], [-6.149, -7.497, 14.949], [-3.076, -7.491, 14.968], [-9.234, -5.686, 15.018], [-6.16, -5.692, 15.082], [-3.08, -5.698, 15.013], [-12.347, -6.17, 17.186], [-9.53, -5.16, 17.133], [-6.698, -4.343, 16.953], [-13.324, -3.169, 16.547], [-14.395, -9.762, 16.839], [-11.472, -9.136, 16.922], [-8.753, -7.992, 17.332], [-15.196, -7.027, 17.31], [-10.538, -2.396, 16.444], [-10.699, -11.84, 16.275], [-17.226, -10.616, 16.782], [-14.127, -5.14, 19.103], [-11.364, -4.215, 18.997], [-8.534, -3.302, 18.937], [-5.782, -2.47, 18.901], [-16.107, -8.981, 19.113], [-13.295, -8.052, 19.062], [-10.591, -7.058, 19.148], [-7.766, -6.068, 19.182], [-15.342, -11.682, 18.874], [-12.6, -10.817, 18.911], [-9.788, -9.929, 19.057], [-12.366, -6.143, 21.112], [-9.571, -5.228, 21.112], [-6.776, -4.313, 21.112], [-13.204, -3.398, 21.112], [-14.323, -9.804, 21.112], [-11.527, -8.889, 21.112], [-8.732, -7.973, 21.112], [-15.161, -7.058, 21.112], [-10.409, -2.482, 21.112], [-10.689, -11.634, 21.112], [-17.118, -10.719, 21.112], [-14.183, -5.228, 23.15], [-11.388, -4.313, 23.15], [-8.592, -3.398, 23.15], [-5.797, -2.482, 23.15], [-16.14, -8.888, 23.15], [-13.344, -7.973, 23.15], [-10.549, -7.058, 23.15], [-7.754, -6.143, 23.15], [-15.301, -11.634, 23.15], [-12.506, -10.719, 23.15], [-9.71, -9.804, 23.15]]}, "structure_relaxed_by_DFT": {"cell_angstrom": [[-9.224, 0.0, 0.0], [-3.075, -10.067, 0.0], [0.0, 0.0, 28.65]], "elements": ["Si", "Si", "Si", "C", "C", "C", "Si", "Si", "Si", "Si", "Si", "Si", "C", "C", "C", "C", "C", "C", "Si", "Si", "Si", "C", "C", "C", "Si", "Si", "Si", "C", "C", "C", "Si", "Si", "Si", "Si", "Si", "Si", "C", "C", "C", "C", "C", "C", "Si", "Si", "Si", "C", "C", "C", "Si", "Si", "Si", "C", "C", "C", "Si", "Si", "Si", "Si", "Si", "Si", "C", "C", "C", "C", "C", "C", "Si", "Si", "Si", "C", "C", "C", "Si", "Si", "Si", "C", "C", "C", "Si", "Si", "Si", "Si", "Si", "Si", "C", "C", "C", "C", "C", "C", "Si", "Si", "Si", "C", "C", "C", "Ag", "Ag", "Ag", "Ag", "Ag", "Ag", "Ag", "Ag", "Ag", "Ag", "Ag", "Ag", "Ag", "Ag", "Ag", "Ag", "Ag", "Ag", "Ag", "Ag", "Ag", "Ag", "Ag", "Ag", "Ag", "Ag", "Ag", "Ag", "Ag", "Ag", "Ag", "Ag", "Ag", "Ag", "Ag", "Ag", "Ag", "Ag", "Ag", "Ag", "Ag", "Ag", "Ag", "Ag"], "positions_angstrom": [[-7.687, -2.406, 5.551], [-4.612, -2.406, 5.551], [-1.537, -2.406, 5.551], [-7.687, -0.69, 5.5], [-4.612, -0.69, 5.5], [-1.537, -0.69, 5.5], [-9.224, -9.983, 6.136], [-6.15, -9.983, 6.136], [-3.075, -9.983, 6.136], [-9.224, -5.103, 6.415], [-6.149, -5.103, 6.415], [-3.074, -5.103, 6.415], [-9.224, -8.151, 6.32], [-6.149, -8.151, 6.32], [-3.074, -8.151, 6.32], [-9.224, -3.27, 6.117], [-6.149, -3.27, 6.117], [-3.075, -3.27, 6.117], [-7.686, -7.599, 7.105], [-4.612, -7.599, 7.105], [-10.761, -7.599, 7.105], [-7.687, -5.694, 7.177], [-4.612, -5.694, 7.177], [-10.761, -5.694, 7.177], [-9.224, -2.474, 8.034], [-6.149, -2.474, 8.034], [-3.075, -2.474, 8.034], [-9.224, -0.607, 8.021], [-6.149, -0.607, 8.021], [-3.075, -0.607, 8.021], [-7.687, -10.054, 8.9], [-4.612, -10.054, 8.9], [-10.762, -10.054, 8.9], [-7.687, -5.024, 8.969], [-4.612, -5.024, 8.969], [-1.537, -5.024, 8.969], [-7.687, -8.172, 8.959], [-4.612, -8.172, 8.959], [-10.762, -8.172, 8.959], [-7.687, -3.144, 8.884], [-4.612, -3.144, 8.884], [-1.537, -3.144, 8.884], [-9.224, -7.549, 9.816], [-6.149, -7.549, 9.816], [-3.075, -7.549, 9.816], [-9.224, -5.656, 9.816], [-6.149, -5.656, 9.816], [-3.075, -5.656, 9.816], [-7.683, -2.5, 10.715], [-4.611, -2.501, 10.712], [-1.537, -2.501, 10.711], [-7.69, -0.618, 10.705], [-4.616, -0.619, 10.7], [-1.541, -0.619, 10.701], [-9.226, -10.068, 11.591], [-6.155, -10.072, 11.589], [-3.081, -10.07, 11.591], [-9.227, -5.015, 11.599], [-6.151, -5.012, 11.597], [-3.081, -5.017, 11.598], [-9.225, -8.178, 11.598], [-6.152, -8.183, 11.594], [-3.073, -8.183, 11.597], [-9.221, -3.136, 11.584], [-6.144, -3.135, 11.593], [-3.073, -3.138, 11.582], [-7.687, -7.524, 12.438], [-4.613, -7.533, 12.43], [-10.763, -7.531, 12.444], [-7.687, -5.638, 12.463], [-4.622, -5.657, 12.454], [-10.769, -5.65, 12.454], [-6.132, -2.528, 13.444], [-3.071, -2.536, 13.425], [-9.222, -2.528, 13.422], [-6.152, -0.638, 13.379], [-3.089, -0.645, 13.378], [-9.24, -0.636, 13.382], [-4.62, -0.033, 14.272], [-1.559, -0.046, 14.262], [-7.698, -0.064, 14.271], [-7.691, -4.979, 14.28], [-4.623, -5.008, 14.264], [-1.546, -4.981, 14.26], [-7.686, -8.218, 14.218], [-4.615, -8.224, 14.22], [-10.755, -8.24, 14.248], [-7.676, -3.119, 14.27], [-4.594, -3.171, 14.25], [-1.529, -3.14, 14.246], [-9.222, -7.487, 14.962], [-6.157, -7.503, 14.938], [-3.081, -7.508, 14.965], [-9.234, -5.699, 14.961], [-6.158, -5.699, 15.043], [-3.079, -5.714, 14.965], [-12.335, -6.115, 17.141], [-9.51, -5.18, 17.07], [-6.698, -4.305, 16.881], [-13.273, -3.259, 16.552], [-14.405, -9.782, 16.787], [-11.497, -9.12, 16.898], [-8.745, -8.033, 17.284], [-15.189, -7.009, 17.282], [-10.538, -2.398, 16.404], [-10.752, -11.809, 16.261], [-17.208, -10.679, 16.711], [-14.128, -5.104, 18.994], [-11.356, -4.184, 18.884], [-8.539, -3.308, 18.839], [-5.798, -2.466, 18.823], [-16.088, -8.975, 18.999], [-13.281, -8.055, 18.951], [-10.585, -7.06, 19.038], [-7.771, -6.06, 19.075], [-15.363, -11.68, 18.807], [-12.613, -10.84, 18.807], [-9.791, -9.939, 18.95], [-12.364, -6.139, 20.963], [-9.569, -5.224, 20.963], [-6.774, -4.308, 20.963], [-13.203, -3.393, 20.963], [-14.321, -9.799, 20.963], [-11.526, -8.884, 20.963], [-8.731, -7.969, 20.963], [-15.16, -7.054, 20.963], [-10.408, -2.478, 20.963], [-10.687, -11.63, 20.963], [-17.116, -10.714, 20.963], [-14.181, -5.224, 23.001], [-11.386, -4.308, 23.001], [-8.591, -3.393, 23.001], [-5.796, -2.478, 23.001], [-16.138, -8.884, 23.001], [-13.343, -7.969, 23.001], [-10.548, -7.054, 23.001], [-7.752, -6.139, 23.001], [-15.299, -11.63, 23.001], [-12.504, -10.714, 23.001], [-9.709, -9.799, 23.001]]}, "run_times": ["search of a film's placings with PET-MAD (140 atoms): 112 s on 16 vCPUs (Intel Xeon).", "r²SCAN+rVV10 relaxation of a slab, 5 runs (44 to 140 atoms): 75 to 409 s each on 16 vCPUs (Intel Xeon).", "r²SCAN+rVV10 levels of a slab (140 atoms): 126 s on 16 vCPUs (Intel Xeon)."]}